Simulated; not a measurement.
{"material": "HfSSe on SnS", "family": "stacked monolayers of unlike semiconductors", "design": {"first": "SnS", "second": "HfSSe"}, "what": "The band offsets of one monolayer on another. The barrier for an electron is the second sheet's conduction edge less the first's, and for a hole the first's valence edge less the second's. Where a sheet's two faces are of different elements, the one named last faces the other sheet. A polar sheet's free structure may be given either way up. No sheet's stability was tested. Structures are Cartesian, in Å.", "method": "Each free sheet is relaxed in r²SCAN+rVV10 within its structure type, after a rough relaxation in PBEsol. Its band edges against the vacuum are HSE06's, with r²SCAN's shift by spin–orbit coupling. A slightly strained common cell, relaxed in r²SCAN+rVV10, adds the dipole that joining makes. It stands for a twisted or incommensurate stack, on which the spacing and binding depend. The sheets' mixing of states and screening of each other are left out, as are excitons, and an alloy is one ordered cell. All is in VASP, without spin polarisation.", "check_against_measurements": {"summary": "No barrier for electrons was scored against a measurement in this family. Five between dichalcogenides of Mo, W or Pt were missed by 0.07 eV on average (Baranowski 2017, Li 2021, Catanzaro 2023, Zhao 2024, Zhang 2025). The one that was found for another sheet, from MoS₂ into BN, is converted from two measurements for holes that disagree (Xing 2020, Huberich 2026), and the calculation is 1.3 eV under their mean. The barrier for holes failed its check, mostly through doubtful measurements that it missed by up to 2.8 eV, as from WSe₂ into SnS₂ (Zribi 2019). It was 0.4 to 0.5 eV too small into BN from three dichalcogenides (Ulstrup 2019, Sushko 2020, Magorrian 2022), and 0.4 too large from MoSe₂ into PbI₂ (Xiao 2020). From WS₂ into GaS it is 0.97 eV, against 0.58 for stoichiometric GaS and 0.92 for a sulphur-poor film (Lu 2021). The least change below is a guess from those misses. No binding energy was checked.", "properties": {"barrier for electrons": {"bar": "unchecked", "least_change_taken_as_resolved": "0.6 eV"}}, "failed": {"barrier for holes": "an error in a change of 1.12 eV, against a bar of 0.35 and 1.07 for predicting no change, mostly through three doubtful measurements among nine"}}, "first": {"name": "SnS", "formula": "SnS", "structure_type": "puckered, like black phosphorus", "edges_against_the_facing_vacuum_eV": {"r2SCAN": {"valence": -4.925, "conduction": -3.03}, "HSE06": {"valence": -5.128, "conduction": -2.912}, "HSE06_with_spin_orbit_shift": {"valence": -5.123, "conduction": -2.997}}, "edges_in_this_cell's_zone": ["0.56 Å⁻¹ from Γ", "0.66 Å⁻¹ from Γ"], "gap_eV": 2.126, "least_direct_gap_eV": 2.324, "vacuum_rise_from_far_to_facing_side_eV": -0.0, "before_relaxing": {"symbols": ["Sn", "S", "Sn", "S"], "cell": [[4.026, 0.0, 0.0], [0.0, 4.4408, 0.0], [0.0, 0.0, 16.5864]], "positions": [[0.0, 0.177632, 9.5864], [2.013, 2.042768, 9.5864], [2.013, 2.398032, 7.0], [0.0, -0.177632, 7.0]]}, "relaxed": {"symbols": ["Sn", "S", "Sn", "S"], "cell": [[3.966142, 0.0, 0.0], [0.0, 4.347258, 0.0], [0.0, 0.0, 16.953471]], "positions": [[0.0, 0.215361, 9.953471], [1.983071, 1.958268, 9.53263], [1.983071, 2.38899, 7.0], [0.0, 4.131897, 7.420841]]}}, "second": {"name": "HfSSe", "formula": "HfSeS", "structure_type": "octahedra, like CdI₂", "edges_against_the_facing_vacuum_eV": {"r2SCAN": {"valence": -6.143, "conduction": -4.984}, "HSE06": {"valence": -6.394, "conduction": -4.838}, "HSE06_with_spin_orbit_shift": {"valence": -6.246, "conduction": -4.835}}, "edges_in_this_cell's_zone": ["Γ", "M"], "gap_eV": 1.411, "least_direct_gap_eV": 2.289, "vacuum_rise_from_far_to_facing_side_eV": 0.069, "before_relaxing": {"symbols": ["S", "Hf", "Se"], "cell": [[3.6465, 0.0, 0.0], [-1.82325, 3.157962, 0.0], [0.0, 0.0, 17.129279]], "positions": [[-0.0, 2.105308, 7.0], [0.0, 0.0, 8.438812], [1.82325, 1.052654, 10.129279]]}, "relaxed": {"symbols": ["S", "Hf", "Se"], "cell": [[3.689182, 0.0, 0.0], [-1.844591, 3.194925, 0.0], [0.0, 0.0, 16.992775]], "positions": [[-0.0, 2.12995, 7.0], [-0.0, 0.0, 8.385896], [1.844591, 1.064975, 9.992775]]}}, "alignment": "type II, with electrons in HfSSe and holes in SnS, 0.51 eV apart", "barriers_from_first_into_second_eV": {"electron": -1.612, "hole": 0.897}, "stack": {"principal_strains": [[0.0125, 0.0002], [-0.0002, -0.0121]], "spacing_A": 3.345, "rigid_binding_meV_per_A2": 17.31, "rise_of_second_sheet_by_the_dipole_eV": 0.226, "before_relaxing": {"symbols": ["Sn", "S", "Sn", "S", "Sn", "S", "Sn", "S", "Sn", "S", "Sn", "S", "Sn", "S", "Sn", "S", "Sn", "S", "Sn", "S", "Sn", "S", "Sn", "S", "Sn", "S", "Sn", "S", "Sn", "S", "Sn", "S", "S", "Hf", "Se", "S", "Hf", "Se", "S", "Hf", "Se", "S", "Hf", "Se", "S", "Hf", "Se", "S", "Hf", "Se", "S", "Hf", "Se", "S", "Hf", "Se", "S", "Hf", "Se", "S", "Hf", "Se", "S", "Hf", "Se", "S", "Hf", "Se"], "cell": [[9.659072, 0.0, 0.0], [-2.879359, 14.462827, 0.0], [0.0, 0.0, 23.762246]], "positions": [[1.299982, 12.565413, 9.953471], [2.049015, 10.032754, 9.53263], [2.443554, 9.853633, 7.0], [4.887515, 10.93668, 7.420841], [5.282054, 10.75756, 9.953471], [6.031086, 8.2249, 9.53263], [6.425626, 8.04578, 7.0], [-0.789485, 9.128827, 7.420841], [-0.394946, 8.949707, 9.953471], [0.354086, 6.417047, 9.53263], [0.748626, 6.237927, 7.0], [3.192586, 7.320974, 7.420841], [3.587126, 7.141853, 9.953471], [4.336158, 4.609194, 9.53263], [4.730698, 4.430073, 7.0], [7.174658, 5.51312, 7.420841], [7.569198, 5.334, 9.953471], [8.31823, 2.80134, 9.53263], [8.71277, 2.62222, 7.0], [1.497658, 3.705267, 7.420841], [1.892198, 3.526147, 9.953471], [2.64123, 0.993487, 9.53263], [3.03577, 0.814367, 7.0], [5.47973, 1.897414, 7.420841], [5.87427, 1.718293, 9.953471], [3.743943, 13.64846, 9.53263], [4.138482, 13.46934, 7.0], [9.461802, 0.08956, 7.420841], [-2.682089, 14.373267, 9.953471], [-1.933057, 11.840607, 9.53263], [-1.538517, 11.661487, 7.0], [0.905443, 12.744534, 7.420841], [2.283437, 11.82061, 16.762246], [0.890278, 13.427591, 15.37635], [0.216959, 11.418865, 13.769471], [5.743074, 10.615375, 16.762246], [4.349915, 12.222356, 15.37635], [3.676596, 10.21363, 13.769471], [-0.45636, 9.410139, 16.762246], [-1.849519, 11.01712, 15.37635], [7.136233, 9.008394, 13.769471], [3.003277, 8.204904, 16.762246], [1.610118, 9.811885, 15.37635], [0.936799, 7.803159, 13.769471], [6.462914, 6.999668, 16.762246], [5.069755, 8.606649, 15.37635], [4.396436, 6.597923, 13.769471], [0.263479, 5.794433, 16.762246], [-1.12968, 7.401413, 15.37635], [7.856073, 5.392687, 13.769471], [3.723117, 4.589197, 16.762246], [2.329958, 6.196178, 15.37635], [1.656638, 4.187452, 13.769471], [7.182754, 3.383962, 16.762246], [5.789595, 4.990942, 15.37635], [5.116276, 2.982216, 13.769471], [0.983319, 2.178726, 16.762246], [-0.40984, 3.785707, 15.37635], [8.575913, 1.776981, 13.769471], [4.442956, 0.97349, 16.762246], [3.049797, 2.580471, 15.37635], [2.376478, 0.571745, 13.769471], [5.023234, 14.231082, 16.762246], [6.509434, 1.375236, 15.37635], [2.956756, 13.829336, 13.769471], [-1.1762, 13.025846, 16.762246], [0.31, 0.17, 15.37635], [6.416393, 12.624101, 13.769471]]}, "relaxed": {"symbols": ["Sn", "S", "Sn", "S", "Sn", "S", "Sn", "S", "Sn", "S", "Sn", "S", "Sn", "S", "Sn", "S", "Sn", "S", "Sn", "S", "Sn", "S", "Sn", "S", "Sn", "S", "Sn", "S", "Sn", "S", "Sn", "S", "S", "Hf", "Se", "S", "Hf", "Se", "S", "Hf", "Se", "S", "Hf", "Se", "S", "Hf", "Se", "S", "Hf", "Se", "S", "Hf", "Se", "S", "Hf", "Se", "S", "Hf", "Se", "S", "Hf", "Se", "S", "Hf", "Se", "S", "Hf", "Se"], "cell": [[9.659072, 0.0, 0.0], [-2.879359, 14.462827, 0.0], [0.0, 0.0, 23.294075]], "positions": [[1.312134, 12.585062, 9.935697], [2.038778, 10.031231, 9.562023], [2.447599, 9.86851, 7.018374], [4.876017, 10.926555, 7.404867], [5.30872, 10.766654, 9.945626], [6.019459, 8.207229, 9.558676], [6.432512, 8.060742, 7.014457], [-0.804172, 9.12218, 7.41198], [-0.379701, 8.964751, 9.956788], [0.339694, 6.402892, 9.56679], [0.752278, 6.252635, 7.018579], [3.176529, 7.31613, 7.380255], [3.58091, 7.161422, 9.924281], [4.328785, 4.603887, 9.571753], [4.733816, 4.44047, 7.020004], [7.160078, 5.502787, 7.347527], [7.555965, 5.349979, 9.885733], [8.311962, 2.800683, 9.555426], [8.713421, 2.629769, 7.010868], [1.484804, 3.698979, 7.358691], [1.898656, 3.521355, 9.889449], [2.645078, 0.978586, 9.533628], [3.048487, 0.819497, 7.0], [5.471803, 1.895517, 7.38939], [5.889202, 1.711975, 9.926457], [3.755185, 13.630884, 9.540363], [4.154418, 13.473373, 7.006556], [9.45357, 0.087276, 7.39376], [-2.671123, 14.38362, 9.934615], [-1.923889, 11.835491, 9.557321], [-1.523897, 11.669524, 7.016225], [0.895898, 12.736536, 7.393109], [2.273404, 11.821774, 16.274227], [0.889251, 13.426248, 14.883982], [0.216952, 11.412153, 13.26304], [5.733874, 10.618536, 16.278782], [4.349839, 12.218363, 14.879441], [3.679186, 10.208769, 13.260139], [-0.461514, 9.409651, 16.284956], [-1.849024, 11.010151, 14.880693], [7.140792, 9.004351, 13.25867], [2.995852, 8.209155, 16.283997], [1.610635, 9.80862, 14.880198], [0.944766, 7.796826, 13.261622], [6.45352, 7.010014, 16.2877], [5.071137, 8.607468, 14.883864], [4.408296, 6.590441, 13.277958], [0.258696, 5.800734, 16.292817], [-1.126064, 7.401861, 14.893425], [7.864378, 5.389829, 13.293661], [3.71914, 4.590348, 16.293189], [2.33415, 6.196407, 14.899963], [1.660646, 4.19172, 13.290717], [7.177394, 3.376324, 16.294075], [5.795595, 4.989633, 14.90484], [5.119517, 2.989863, 13.275326], [0.977824, 2.169737, 16.289204], [-0.404558, 3.785228, 14.900451], [8.580804, 1.779101, 13.265696], [4.436291, 0.969473, 16.280934], [3.053239, 2.583867, 14.892103], [2.380458, 0.572211, 13.263244], [5.013481, 14.228819, 16.277194], [6.510832, 1.378276, 14.886664], [2.958881, 13.830814, 13.2604], [-1.185189, 13.02181, 16.278558], [0.30969, 0.169514, 14.887692], [6.416615, 12.620433, 13.261986]]}}, "run_times": ["r²SCAN+rVV10 relaxation of a free sheet in VASP, on 8×8 k-points (4 atoms): 1,563 s on 16 vCPUs (AMD EPYC).", "r²SCAN and HSE06 bands of a free sheet in VASP, on 12×12 k-points, 2 runs (3 to 4 atoms): 145 to 526 s each on 16 vCPUs (AMD EPYC, Intel Xeon).", "r²SCAN bands of a free sheet with spin–orbit coupling in VASP, on 36×36 k-points (4 atoms): 2,094 s on 16 vCPUs (AMD EPYC).", "r²SCAN+rVV10 relaxation of a free sheet in VASP, on 9×9 k-points (3 atoms): 1,118 s on 16 vCPUs (AMD EPYC).", "r²SCAN bands of a free sheet with spin–orbit coupling in VASP, on 24×24 k-points (3 atoms): 318 s on 16 vCPUs (Intel Xeon).", "r²SCAN+rVV10 search for the stack's spacing in VASP, on 3×2 k-points (68 atoms): 6,267 s on 60 vCPUs (AMD EPYC).", "r²SCAN+rVV10 relaxation of the stack in VASP, on 3×2 k-points, 2 runs (68 atoms): 1,492 to 2,620 s each on 60 vCPUs (Intel Xeon).", "r²SCAN+rVV10 energy and dipole of the stack in VASP, on 3×2 k-points (68 atoms): 1,419 s on 60 vCPUs (Intel Xeon).", "r²SCAN+rVV10 energy and dipole of the stack's lower sheet in VASP, on 3×2 k-points (32 atoms): 402 s on 60 vCPUs (AMD EPYC).", "r²SCAN+rVV10 energy and dipole of the stack's upper sheet in VASP, on 3×2 k-points (36 atoms): 461 s on 60 vCPUs (Intel Xeon)."]}